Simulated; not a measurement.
{"material": "KNb₀.₅Sb₀.₅O₃/KTaO₃ on K₀.₅Ag₀.₅TaO₃(001)", "family": "junctions of perovskite oxides", "design": {"substrate": "K0.5Ag0.5TaO3", "face": "001", "first": "KNb0.5Sb0.5O3", "second": "KTaO3"}, "junction": "KNb₀.₅Sb₀.₅O₃/KTaO₃ on K₀.₅Ag₀.₅TaO₃(001)", "structure": "perovskite", "substrate": "K₀.₅Ag₀.₅TaO₃", "face": "(001)", "method": {"program": "dft", "version": "0.2.0 for most permittivities and relaxations of superlattices", "settings": "PAW at 520 eV. Each layer is relaxed in r²SCAN as a strained bulk crystal. Its band edges are those of a dielectric-dependent hybrid, which is PBE0 with its share of exact exchange set once to the inverse of the layer's electronic permittivity in r²SCAN. r²SCAN adds the shifts from a finer k-mesh and from spin–orbit coupling. The potentials at the atoms of an r²SCAN superlattice line up the two layers, whose middles are held while the interfaces relax, and the barriers are the mean of its two interfaces'."}, "check_against_measurements": {"summary": "The barrier for holes was compared with five measured junctions (Schafranek et al., 2011; Treske et al., 2015; Baniecki et al., 2017; Kim et al., 2019; Hoffmann et al., 2026), which are too few for a verdict. Two of the five are photoemission values that their authors think 0.3 and 0.4 eV too small, and two more junctions were left out since laboratories disagree. Its mean error was 0.58 eV in a value, more than the measured values' mean size of 0.34 eV, and 0.43 eV in a change between two junctions, which beats predicting no change (0.73 eV) only through one of the five. Two barriers calculated as 1.1 eV were measured as 0.16 and 0.30 eV, and one calculated as −0.54 eV as 0.15 eV. HSE06, which hadn't been chosen beforehand, did better on the same five, with 0.37 eV in a value and 0.16 eV in a change. The barrier for electrons did worse than predicting no change, with a mean error of 1.2 eV on six junctions, whose values were derived from valence offsets and gaps, or from tunnelling fits that their authors call underestimates (Kim et al., 2017 and 2019; Cho et al., 2021). Alloys and the gaps are unchecked.", "properties": {"barrier for holes": {"bar": "missed, with too few cases, an error in a change of 0.43 eV, against a bar of 0.35 and 0.73 for predicting no change, and an error in a value of 0.58 eV, against a bar of 0.17", "least_change_taken_as_resolved": "0.75 eV"}}, "failed": {"barrier for electrons": "an error in a change of 0.83 eV, against a bar of 0.13 and 0.27 for predicting no change"}}, "warnings": "An alloy is one small ordered cell, the interfaces are undoped, and the atoms don't vibrate. Whether a layer could be grown, or would relax its strain, separate or take another structure, is untested. Each bulk layer keeps a centre of inversion, so a ferroelectric is calculated unpolarised. The superlattice's free planes can polarise. In five junctions with a titanate, barring their moves in the plane changed the r²SCAN line-up by up to 0.05 eV. Relaxed in the DFT code's r²SCAN, eleven alloys' lattice constants lay from 0.1% below to 0.8% above the interpolated ones, so an alloy's strains can be out by that much. Two B cations in equal amounts are in rock-salt order, whose gap may be far from a random alloy's. The layers share an AO plane at one interface and a BO₂ plane at the other, and the barriers are the mean of the two. Those planes leave no charge even where the cations' valences differ, so any electron gas is left out.", "definitions": "The barrier for electrons is the second layer's conduction edge less the first's, and that for holes is the first's valence edge less the second's. Of the four methods, the last is the result, and the only one that the check against measurements speaks of. The substrate only sets the lattice in the plane. Strain is positive under tension, against a lattice that in an alloy is interpolated linearly between calculated ones.", "barriers_from_the_first_layer_into_the_second_eV": {"r²SCAN": {"electrons": -0.446, "holes": -0.029}, "HSE06": {"electrons": -0.428, "holes": -0.118}, "dielectric-dependent hybrid": {"electrons": -0.474, "holes": -0.232}, "that hybrid with spin–orbit coupling": {"electrons": -0.623, "holes": -0.227}}, "calculated_alignment": "straddling (type I)", "layers": [{"material": "KNb₀.₅Sb₀.₅O₃", "is_an_ordered_model_of_an_alloy": true, "strains_along_the_cell_vectors_in_the_plane_percent": [-0.55, -0.55], "principal_strains_in_the_plane_percent": [-0.55, -0.55], "strain_along_the_growth_percent": 0.13, "mean_bonds_A": {"Nb–O": 1.984, "Sb–O": 1.983}, "mean_B_O_B_angles_degrees": {"in the plane": 180.0, "across the plane": 180.0}, "electronic_permittivity_r2scan": 4.45, "share_of_exact_exchange": 0.225, "orbitals_of_the_edges_r2scan": {"valence": {"O 2p": 1.0}, "conduction": {"O 2s": 0.213, "O 2p": 0.124, "Nb 4d": 0.321, "Sb 5s": 0.334}}, "gap_eV": {"r²SCAN": 3.123, "HSE06": 4.15, "dielectric-dependent hybrid": 4.661, "that hybrid with spin–orbit coupling": 4.659}, "structure_before_relaxing_A": {"symbols": ["O", "O", "O", "O", "O", "O", "O", "O", "O", "O", "O", "O", "Nb", "Sb", "Sb", "Nb", "K", "K", "K", "K"], "cell": [[5.598, 0.0, 0.0], [0.0, 5.598, 0.0], [0.0, 0.0, 7.986419]], "positions": [[1.25955, 1.53945, -0.199676], [4.05855, 1.25955, 0.199676], [1.53945, 4.33845, -0.199676], [4.33845, 4.05855, 0.199676], [0.279879, 0.0, 1.996605], [2.519121, 2.799, 1.996605], [1.25955, 1.53945, 4.192885], [4.05855, 1.25955, 3.793534], [1.53945, 4.33845, 4.192885], [4.33845, 4.05855, 3.793534], [-0.279879, 0.0, 5.989814], [3.078879, 2.799, 5.989814], [0.0, 0.0, 0.0], [2.799, 2.799, 0.0], [0.0, 0.0, 3.993209], [2.799, 2.799, 3.993209], [2.799, 0.0, 1.996605], [0.0, 2.799, 1.996605], [2.799, 0.0, 5.989814], [0.0, 2.799, 5.989814]]}, "structure_after_relaxing_A": {"symbols": ["O", "O", "O", "O", "O", "O", "O", "O", "O", "O", "O", "O", "Nb", "Sb", "Sb", "Nb", "K", "K", "K", "K"], "cell": [[5.598, 0.0, 0.0], [0.0, 5.598, 0.0], [1.8e-05, 0.0, 7.970227]], "positions": [[1.399932, 1.399923, 7.97022], [4.198087, 1.399921, 1.1e-05], [1.399931, 4.198079, 7.970215], [4.198086, 4.198077, 6e-06], [1.9e-05, -1.9e-05, 1.992789], [2.79899, 2.798981, 1.992324], [1.399096, 1.399079, 3.985125], [4.198923, 1.399077, 3.985107], [1.399096, 4.198923, 3.985119], [4.198922, 4.198921, 3.985102], [5.597999, 1.9e-05, 5.977437], [2.799029, 2.799019, 5.977903], [0.0, -0.0, 0.0], [2.799, 2.799, 0.0], [9e-06, -0.0, 3.985113], [2.799009, 2.799, 3.985113], [2.799006, -6e-06, 1.992552], [3e-06, 2.798994, 1.992561], [2.799012, 6e-06, 5.977674], [1.6e-05, 2.799006, 5.977666]]}}, {"material": "KTaO₃", "is_an_ordered_model_of_an_alloy": false, "strains_along_the_cell_vectors_in_the_plane_percent": [-0.8, -0.8], "principal_strains_in_the_plane_percent": [-0.8, -0.8], "strain_along_the_growth_percent": 0.29, "mean_bonds_A": {"Ta–O": 1.986}, "mean_B_O_B_angles_degrees": {"in the plane": 179.9, "across the plane": 179.9}, "electronic_permittivity_r2scan": 4.89, "share_of_exact_exchange": 0.205, "orbitals_of_the_edges_r2scan": {"valence": {"O 2p": 1.0}, "conduction": {"Ta 5d": 1.0}}, "gap_eV": {"r²SCAN": 2.648, "HSE06": 3.604, "dielectric-dependent hybrid": 3.955, "that hybrid with spin–orbit coupling": 3.808}, "structure_before_relaxing_A": {"symbols": ["O", "O", "O", "O", "O", "O", "O", "O", "O", "O", "O", "O", "Ta", "Ta", "Ta", "Ta", "K", "K", "K", "K"], "cell": [[5.598, 0.0, 0.0], [0.0, 5.598, 0.0], [0.0, 0.0, 8.018427]], "positions": [[1.25955, 1.53945, -0.200471], [4.05855, 1.25955, 0.200471], [1.53945, 4.33845, -0.200471], [4.33845, 4.05855, 0.200471], [0.279886, 0.0, 2.004607], [2.519114, 2.799, 2.004607], [1.25955, 1.53945, 4.209684], [4.05855, 1.25955, 3.808743], [1.53945, 4.33845, 4.209684], [4.33845, 4.05855, 3.808743], [-0.279886, 0.0, 6.01382], [3.078886, 2.799, 6.01382], [0.0, 0.0, 0.0], [2.799, 2.799, 0.0], [0.0, 0.0, 4.009214], [2.799, 2.799, 4.009214], [2.799, 0.0, 2.004607], [0.0, 2.799, 2.004607], [2.799, 0.0, 6.01382], [0.0, 2.799, 6.01382]]}, "structure_after_relaxing_A": {"symbols": ["O", "O", "O", "O", "O", "O", "O", "O", "O", "O", "O", "O", "Ta", "Ta", "Ta", "Ta", "K", "K", "K", "K"], "cell": [[5.598, 0.0, 0.0], [0.0, 5.598, 0.0], [0.0, 0.0, 8.003148]], "positions": [[1.398947, 1.400047, 8.002421], [4.197947, 1.398953, 0.000726], [1.400053, 4.199047, 8.002421], [4.199053, 4.197953, 0.000726], [0.000924, 0.00011, 2.000787], [2.798076, 2.79911, 2.000787], [1.398947, 1.400047, 4.0023], [4.197947, 1.398953, 4.000848], [1.400053, 4.199047, 4.0023], [4.199053, 4.197953, 4.000848], [5.597076, -0.00011, 6.002361], [2.799924, 2.79889, 6.002361], [0.0, -0.0, -0.0], [2.799, 2.799, -0.0], [0.0, -0.0, 4.001574], [2.799, 2.799, 4.001574], [2.79907, -2e-06, 2.000787], [-7e-05, 2.798998, 2.000787], [2.79893, 2e-06, 6.002361], [7e-05, 2.799002, 6.002361]]}}], "superlattice": {"thicknesses_A": {"KNb₀.₅Sb₀.₅O₃": 21.9, "KTaO₃": 26.0}, "atoms_held": [1, 3, 6, 8, 11, 14, 17, 20, 23, 26, 29, 31, 34, 36, 39, 42, 45, 48, 51, 53, 56, 59, 63, 66, 70, 73, 76, 79, 82, 85, 89, 92, 95, 98, 102, 105, 108, 111, 115, 118], "structure_before_relaxing_A": {"symbols": ["O", "O", "O", "O", "O", "O", "O", "O", "O", "O", "O", "O", "O", "O", "O", "O", "O", "O", "O", "O", "O", "O", "O", "O", "O", "O", "O", "O", "O", "O", "O", "O", "O", "Nb", "Nb", "Nb", "Sb", "Sb", "Sb", "Sb", "Sb", "Nb", "Nb", "Nb", "K", "K", "K", "K", "K", "K", "K", "K", "K", "K", "K", "O", "O", "O", "O", "O", "O", "O", "O", "O", "O", "O", "O", "O", "O", "O", "O", "O", "O", "O", "O", "O", "O", "O", "O", "O", "O", "O", "O", "O", "O", "O", "O", "O", "O", "O", "O", "O", "O", "O", "Ta", "Ta", "Ta", "Ta", "Ta", "Ta", "Ta", "Ta", "Ta", "Ta", "Ta", "Ta", "Ta", "K", "K", "K", "K", "K", "K", "K", "K", "K", "K", "K", "K", "K"], "cell": [[5.598, 0.0, 0.0], [0.0, 5.598, 0.0], [5e-05, 0.0, 47.928355]], "positions": [[1.399963, 1.399923, 47.928349], [1.399932, 1.399923, 7.97022], [1.39995, 1.399923, 15.940447], [4.198105, 1.399921, 7.970238], [4.198123, 1.399921, 15.940465], [1.399962, 4.198079, 47.928344], [1.399931, 4.198079, 7.970215], [1.399949, 4.198079, 15.940442], [4.198104, 4.198077, 7.970233], [4.198122, 4.198077, 15.94046], [1.9e-05, 5.597981, 1.992789], [3.7e-05, 5.597981, 9.963016], [5.5e-05, 5.597981, 17.933243], [2.79899, 2.798981, 1.992324], [2.799008, 2.798981, 9.962551], [2.799026, 2.798981, 17.932778], [1.399096, 1.399079, 3.985125], [1.399114, 1.399079, 11.955352], [1.399132, 1.399079, 19.925579], [4.198923, 1.399077, 3.985107], [4.198941, 1.399077, 11.955334], [4.198959, 1.399077, 19.925561], [1.399096, 4.198923, 3.985119], [1.399114, 4.198923, 11.955346], [1.399132, 4.198923, 19.925573], [4.198922, 4.198921, 3.985102], [4.19894, 4.198921, 11.955329], [4.198958, 4.198921, 19.925556], [5.597999, 1.9e-05, 5.977437], [1.7e-05, 1.9e-05, 13.947664], [2.799029, 2.799019, 5.977903], [2.799047, 2.799019, 13.94813], [2.799065, 2.799019, 21.918357], [-0.0, -0.0, 0.0], [1.8e-05, -0.0, 7.970227], [3.6e-05, -0.0, 15.940454], [2.799018, 2.799, 7.970227], [2.799036, 2.799, 15.940454], [9e-06, -0.0, 3.985113], [2.7e-05, -0.0, 11.95534], [4.5e-05, -0.0, 19.925567], [2.799009, 2.799, 3.985113], [2.799027, 2.799, 11.95534], [2.799045, 2.799, 19.925567], [2.799006, 5.597994, 1.992552], [2.799024, 5.597994, 9.962779], [2.799042, 5.597994, 17.933006], [3e-06, 2.798994, 1.992561], [2.1e-05, 2.798994, 9.962788], [3.9e-05, 2.798994, 17.933015], [2.799012, 6e-06, 5.977674], [2.79903, 6e-06, 13.947901], [1.6e-05, 2.799006, 5.977666], [3.4e-05, 2.799006, 13.947893], [5.2e-05, 2.799006, 21.91812], [1.398997, 1.400047, 23.918184], [1.398996, 1.400047, 31.921332], [1.398996, 1.400047, 39.92448], [4.197996, 1.398953, 23.919637], [4.197996, 1.398953, 31.922785], [4.197996, 1.398953, 39.925933], [4.197947, 1.398953, 0.000726], [1.400102, 4.199047, 23.918184], [1.400102, 4.199047, 31.921332], [1.400102, 4.199047, 39.92448], [4.199102, 4.197953, 23.919637], [4.199102, 4.197953, 31.922785], [4.199102, 4.197953, 39.925933], [4.199053, 4.197953, 0.000726], [0.000973, 0.00011, 25.919698], [0.000973, 0.00011, 33.922846], [0.000973, 0.00011, 41.925994], [2.798126, 2.79911, 25.919698], [2.798126, 2.79911, 33.922846], [2.798126, 2.79911, 41.925994], [1.398996, 1.400047, 27.921211], [1.398996, 1.400047, 35.924359], [1.398997, 1.400047, 43.927507], [4.197996, 1.398953, 27.919759], [4.197997, 1.398953, 35.922907], [4.197996, 1.398953, 43.926055], [1.400102, 4.199047, 27.921211], [1.400102, 4.199047, 35.924359], [1.400102, 4.199047, 43.927507], [4.199102, 4.197953, 27.919759], [4.199102, 4.197953, 35.922907], [4.199102, 4.197953, 43.926055], [5.597126, 5.59789, 21.918124], [5.597126, 5.59789, 29.921272], [5.597126, 5.59789, 37.92442], [5.597126, 5.59789, 45.927568], [2.799974, 2.79889, 29.921272], [2.799974, 2.79889, 37.92442], [2.799974, 2.79889, 45.927568], [4.9e-05, -0.0, 23.918911], [4.9e-05, -0.0, 31.922059], [4.9e-05, -0.0, 39.925207], [2.799049, 2.799, 23.918911], [2.799049, 2.799, 31.922059], [2.799049, 2.799, 39.925207], [2.799, 2.799, 0.0], [4.9e-05, -0.0, 27.920485], [4.9e-05, -0.0, 35.923633], [4.9e-05, -0.0, 43.926781], [2.799049, 2.799, 27.920485], [2.799049, 2.799, 35.923633], [2.799049, 2.799, 43.926781], [2.79912, 5.597998, 25.919698], [2.79912, 5.597998, 33.922846], [2.79912, 5.597998, 41.925994], [5.59798, 2.798998, 25.919698], [5.59798, 2.798998, 33.922846], [5.59798, 2.798998, 41.925994], [2.798979, 2e-06, 21.918124], [2.798979, 2e-06, 29.921272], [2.798979, 2e-06, 37.92442], [2.798979, 2e-06, 45.927568], [0.000119, 2.799002, 29.921272], [0.000119, 2.799002, 37.92442], [0.000119, 2.799002, 45.927568]]}, "structure_after_relaxing_A": {"symbols": ["O", "O", "O", "O", "O", "O", "O", "O", "O", "O", "O", "O", "O", "O", "O", "O", "O", "O", "O", "O", "O", "O", "O", "O", "O", "O", "O", "O", "O", "O", "O", "O", "O", "Nb", "Nb", "Nb", "Sb", "Sb", "Sb", "Sb", "Sb", "Nb", "Nb", "Nb", "K", "K", "K", "K", "K", "K", "K", "K", "K", "K", "K", "O", "O", "O", "O", "O", "O", "O", "O", "O", "O", "O", "O", "O", "O", "O", "O", "O", "O", "O", "O", "O", "O", "O", "O", "O", "O", "O", "O", "O", "O", "O", "O", "O", "O", "O", "O", "O", "O", "O", "Ta", "Ta", "Ta", "Ta", "Ta", "Ta", "Ta", "Ta", "Ta", "Ta", "Ta", "Ta", "Ta", "K", "K", "K", "K", "K", "K", "K", "K", "K", "K", "K", "K", "K"], "cell": [[5.598, 0.0, 0.0], [0.0, 5.598, 0.0], [5e-05, 0.0, 47.928355]], "positions": [[1.400492, 1.400216, 47.917847], [1.399932, 1.399923, 7.97022], [1.399467, 1.399436, 15.940103], [4.198105, 1.399921, 7.970238], [4.198631, 1.399447, 15.940166], [1.400442, 4.197583, 47.917854], [1.399931, 4.198079, 7.970215], [1.39946, 4.198589, 15.940107], [4.198104, 4.198077, 7.970233], [4.198617, 4.198603, 15.940174], [6e-05, 5.59801, 1.992866], [3.7e-05, 5.597981, 9.963016], [7.2e-05, 5.598038, 17.937794], [2.799094, 2.798991, 1.989274], [2.799008, 2.798981, 9.962551], [2.799044, 2.799008, 17.928211], [1.39974, 1.399723, 3.981466], [1.399114, 1.399079, 11.955352], [1.399476, 1.399465, 19.932046], [4.198297, 1.39972, 3.981429], [4.198941, 1.399077, 11.955334], [4.198619, 1.399459, 19.932021], [1.399745, 4.198278, 3.981476], [1.399114, 4.198923, 11.955346], [1.399498, 4.198605, 19.932032], [4.198304, 4.198274, 3.981422], [4.19894, 4.198921, 11.955329], [4.198622, 4.198592, 19.931995], [5.598002, 2e-06, 5.974974], [1.7e-05, 1.9e-05, 13.947664], [2.799023, 2.799014, 5.983276], [2.799047, 2.799019, 13.94813], [2.798857, 2.799009, 21.923291], [-0.000269, 1.1e-05, -0.004235], [1.8e-05, 0.0, 7.970227], [4.6e-05, 1.6e-05, 15.941131], [2.799018, 2.799, 7.970227], [2.799048, 2.799013, 15.939428], [3.2e-05, 8e-06, 3.983705], [2.7e-05, 0.0, 11.95534], [7.3e-05, 3.1e-05, 19.931285], [2.79903, 2.799005, 3.987902], [2.799027, 2.799, 11.95534], [2.79907, 2.79903, 19.925379], [2.798965, 5.597986, 1.988938], [2.799024, 5.597994, 9.962779], [2.799018, 5.598033, 17.93311], [-1.9e-05, 2.798999, 1.988927], [2.1e-05, 2.798994, 9.962788], [8.3e-05, 2.799032, 17.933112], [2.799023, 3e-06, 5.97862], [2.79903, 6e-06, 13.947901], [3.2e-05, 2.798993, 5.978621], [3.4e-05, 2.799006, 13.947893], [4.2e-05, 2.799038, 21.921477], [1.400883, 1.398829, 23.924211], [1.398996, 1.400047, 31.921332], [1.400495, 1.398467, 39.923824], [4.199267, 1.400878, 23.923937], [4.197996, 1.398953, 31.922785], [4.199496, 1.400424, 39.924348], [4.197697, 1.400246, -0.010566], [1.398829, 4.197223, 23.924194], [1.400102, 4.199047, 31.921332], [1.398529, 4.197469, 39.923831], [4.197232, 4.199266, 23.923942], [4.199102, 4.197953, 31.922785], [4.19754, 4.199438, 39.924342], [4.197773, 4.197525, -0.010554], [5.1e-05, 0.00014, 25.914785], [0.000973, 0.00011, 33.922846], [7e-05, 4e-05, 41.923679], [2.799243, 2.799137, 25.923503], [2.798126, 2.79911, 33.922846], [2.798972, 2.799018, 41.923433], [1.400254, 1.398159, 27.920325], [1.398996, 1.400047, 35.924359], [1.400362, 1.398077, 43.923329], [4.199959, 1.400214, 27.920424], [4.197997, 1.398953, 35.922907], [4.199969, 1.400336, 43.923653], [1.39819, 4.197868, 27.920326], [1.400102, 4.199047, 35.924359], [1.398136, 4.197681, 43.923323], [4.197912, 4.199928, 27.920427], [4.199102, 4.197953, 35.922907], [4.197708, 4.199913, 43.92363], [5.597985, 5.597995, 21.923737], [5.59771, 5.598001, 29.920346], [5.597126, 5.59789, 37.92442], [5.598082, 5.597891, 45.925914], [2.799406, 2.798994, 29.921473], [2.799974, 2.79889, 37.92442], [2.798908, 2.7989, 45.919885], [7.2e-05, 5.1e-05, 23.918329], [4.9e-05, 0.0, 31.922059], [-6.2e-05, -5e-05, 39.924138], [2.799071, 2.79905, 23.922479], [2.799049, 2.799, 31.922059], [2.799075, 2.798948, 39.923963], [2.798715, 2.799005, -0.008371], [4.9e-05, 4.2e-05, 27.919572], [4.9e-05, 0.0, 35.923633], [7e-05, 8e-06, 43.9231], [2.79911, 2.79904, 27.920663], [2.799049, 2.799, 35.923633], [2.799039, 2.799008, 43.923345], [2.799105, 5.598066, 25.919627], [2.79912, 5.597998, 33.922846], [2.799016, 5.597981, 41.924016], [5.598066, 2.799064, 25.919631], [5.59798, 2.798998, 33.922846], [5.598012, 2.798985, 41.924016], [2.799055, 4e-05, 21.921499], [2.799071, 1.9e-05, 29.920999], [2.798979, 2e-06, 37.92442], [2.798996, -2.8e-05, 45.926316], [6e-05, 2.799018, 29.921001], [0.000119, 2.799002, 37.92442], [9e-06, 2.798987, 45.926313]]}}, "run_times": ["r²SCAN relaxation of a strained layer in the DFT code, 4 runs (20 atoms): 17 to 42 s each on 16 vCPUs (AMD EPYC, Intel Xeon).", "r²SCAN bands and permittivity of a strained layer in the DFT code, 2 runs (20 atoms): 44 to 68 s each on 16 vCPUs (AMD EPYC, Intel Xeon).", "r²SCAN, HSE06, dielectric-dependent hybrid and spin–orbit levels of a strained layer in the DFT code, 2 runs (20 atoms): 98 to 116 s each on 16 vCPUs (AMD EPYC, Intel Xeon).", "r²SCAN relaxation of the superlattice (120 atoms): 287 s on 16 vCPUs (Intel Xeon)."]}